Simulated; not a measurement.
{"formula": "AgMg2GaSe4", "space_group": "I-42m", "property": "effective masses", "method": {"name": "r²SCAN+rVV10 without spin–orbit coupling or phonons, as the bare bands' conductivity masses, averaged over each edge's carriers at 300 K", "program": "The DFT code and BoltzTraP2 26.3.1", "known_error": "In our tests against HSE06 with spin–orbit coupling, r²SCAN's mean masses were 8% off for the electrons of 12 semiconductors and 13% off for the holes of nine, which were mostly too light."}, "notes": ["A carrier's mass is the harmonic mean over directions.", "The distance to the next band is the least at one k-point, among the states within 0.1 eV of the edge.", "The remaining notes are on the crystal's structure and ground state.", "r²SCAN+rVV10 puts Cu's and Ag's filled d levels too high, so such a compound's gap is typically 0.6 to 1.1 eV too narrow, and can close."], "structure": {"cell": {"a": 5.985, "c": 11.283}, "sites": [["Ag", "2a", 0, 0, 0], ["Mg", "4d", 0, 0.5, 0.25], ["Ga", "2b", 0, 0, 0.5], ["Se", "8i", 0.2322, 0.2322, 0.3769]], "relaxed_in": "r²SCAN+rVV10", "starting_structure": "a calculated one, made by putting other elements into a structure from the Materials Project or the Crystallography Open Database and relaxing it with the learned potential PET-OMat"}, "values": {"electron_mass_mₑ": 0.18, "electron_masses_by_direction_mₑ": {"in the ab plane": 0.18, "along c": 0.19}, "electron_density_of_states_mass_mₑ": 0.18, "effective_density_of_conduction_states_at_300_K_per_cm3": 1.9e+18, "conduction_bottom_at": "Γ", "distance_to_the_next_conduction_band_eV": 1.17, "hole_mass_mₑ": 2.0, "hole_masses_by_direction_mₑ": {"in the ab plane": 1.9, "along c": 2.3}, "hole_density_of_states_mass_mₑ": 3.7, "effective_density_of_valence_states_at_300_K_per_cm3": 1.8e+20, "valence_top_at": "Γ", "distance_to_the_next_valence_band_eV": 0.03}, "ground_state": {"method": "r²SCAN+rVV10", "program": "dft", "energy_above_hull_meV_per_atom": 17, "magnetic_order": "none"}, "run_times": {"this_property": ["r²SCAN+rVV10 single point with band energies (8 atoms, 75 k-points, bands at 30 k-points): 17 s on 4 vCPUs (AMD EPYC).", "r²SCAN+rVV10 single point with band energies, 5 runs (8 atoms, 75 k-points): from 15 s (bands at 179 k-points) to 24 s (bands at 139 k-points) on 16 vCPUs, summing to 94 s.", "BoltzTraP2, band interpolation and Boltzmann transport (8 atoms, 4 bands, 571 irreducible k-points): 14 s on 4 vCPUs (AMD EPYC).", "Together these used 27 vCPU-minutes."]}}